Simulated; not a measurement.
{"formula": "NiMn3O8", "space_group": "R-3m", "property": "band gap", "method": {"name": "HSE06, without phonons or spin–orbit coupling", "program": "dft", "known_error": "In our tests on 44 magnetic insulators of 3d metals, HSE06 missed the measured gap, mostly an edge of absorption, by 0.7 eV on average, and was usually too wide."}, "notes": ["The least direct gap is taken within one spin.", "If this gap lies between the filled and the empty d levels of Ni, HSE06 may overstate it, since in pyrite it sets such levels over 1 eV farther apart than GW does (Zhang and Jiang, 2021, Front. Chem. 9, 747972).", "HSE06's band edges were sought on its k-mesh, at points where the ground state's bands lie at or near their edges, and where its own levels pointed to a narrower gap. So a place that symmetry doesn't fix is usually taken from those bands, and is only rough.", "Excitations within a partly filled d shell can absorb light far below this gap.", "Coordinates of k are in the reciprocal axes of the conventional cell.", "The remaining notes are on the crystal's structure and ground state.", "r²SCAN+U+rVV10 can choose the wrong magnetic order, or give one to a crystal that really has none."], "caution": "The crystal's structure or ground state is in some doubt; see the notes after the results.", "values": {"band_gap_eV": 2.52, "gap_type": "indirect", "valence_top_at": "near k = (0.25, 0.25, 0)", "conduction_bottom_at": "zone-boundary point k = (0, 0.5, 1)", "least_direct_gap_eV": 2.68, "least_direct_gap_at": "near k = (0, 0.45, 0.88)", "sizes_of_the_largest_moments_within_atomic_spheres_μB": {"Mn": 2.68, "Ni": 0.1}}, "structure": {"cell": {"a": 5.685, "c": 13.224}, "sites": [["Ni", "3a", 0, 0, 0], ["Mn", "9e", 0.5, 0, 0], ["O", "6c", 0, 0, 0.2618], ["O", "18h", 0.1645, 0.8355, 0.0715]], "relaxed_in": "r²SCAN+U+rVV10 (U = 2.4 eV on Ni and 1.7 eV on Mn)", "starting_structure": "a calculated one from the Alexandria database"}, "ground_state": {"method": "r²SCAN+U+rVV10", "program": "dft", "energy_above_hull_meV_per_atom": 130, "band_gap_eV": 1.29, "magnetic_order": "ferromagnetic", "kind_of_order_is_decided_in_this_method": false}, "notes_on_the_results": {"notes": ["Both edges belong to the majority spin.", "The remaining notes are on the crystal's structure and ground state.", "The magnetic order is undecided, since the lowest states are too close to rank with confidence.", "The gap depends on the order: in r²SCAN+U+rVV10 and on the same k-points, another state, with opposed spins and no net moment, has a gap that is 0.21 eV wider."]}, "run_times": {"this_property": ["HSE06 single point with band energies, 2 runs (12 atoms, 4×4×4 k-mesh, spin-polarised): 27 s (bands at 1 k-point) and 37 s (bands at 3 k-points) on 16 vCPUs (AMD EPYC)."]}}